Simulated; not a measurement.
{"formula": "ZrSnS3", "space_group": "Pnma", "property": "the optical frequencies, with the atoms that move in each", "method": {"name": "lattice dynamics at Γ, starting from the crystal as relaxed in rVV10", "program": "VASP 6.6.1", "run_in": "rVV10", "as_run": ["VASP calculated the vibrations at Γ from displacements in rVV10, for the relaxed crystal."], "in_general": "The harmonic frequencies at the zone centre of the primitive cell are calculated in the ground state's own method and magnetic order, for a metal or an insulator. They leave out the longitudinal shift, anharmonicity and the rest of the zone, so they can't show that a crystal is stable. Against 15 or more crystals' measurements, r²SCAN's and HSE06's highest frequency was typically 2 or 3% off, more if soft. Our DFT code gives the force constants, or VASP the forces on displaced atoms, from which our own scripts take them. The scripts impose the crystal's symmetry and the acoustic sum rule, and find the modes."}, "notes": ["VASP calculated the vibrations at Γ from displacements in rVV10, for the relaxed crystal."], "structure": {"cell": {"a": 9.359, "b": 3.783, "c": 13.842}, "sites": [["Zr", "4c", 0.1657, 0.25, 0.0465], ["Sn", "4c", 0.037, 0.25, 0.673], ["S", "4c", 0.0075, 0.25, 0.8921], ["S", "4c", 0.1695, 0.25, 0.4882], ["S", "4c", 0.2738, 0.25, 0.2165]], "relaxed_in": "rVV10", "starting_structure": "a measured one from the Crystallography Open Database"}, "values": {"lowest_optical_vibration_at_Γ_in_cm⁻¹": 30, "highest_vibration_at_Γ_without_the_longitudinal_shift_in_cm⁻¹": 319}, "notes_on_the_results": {"notes": ["Optical vibrations at Γ in cm⁻¹, each with the element that has the largest share of its kinetic energy: 30 (42% Sn), 32 (42% Sn), 40 (91% Sn), 42 (85% Sn), 48 (77% Sn), 51 (78% Sn), 51 (78% Sn), 59 (66% Sn), 61 (51% Sn), 64 (45% Sn), 65 (55% Zr), 66 (47% Sn), 72 (80% Zr), 72 (56% Zr), 73 (81% Zr), 78 (57% Zr), 84 (80% Sn), 106 (43% Sn), 109 (45% Sn), 149 (46% S), 150 (54% Zr), 152 (68% S), 153 (72% S), 163 (85% S), 169 (80% S), 177 (80% S), 180 (87% S), 181 (90% S), 185 (83% S), 204 (92% S), 204 (92% S), 206 (91% S), 207 (91% S), 220 (77% S), 221 (75% S), 227 (99% S), 228 (99% S), 234 (87% S), 236 (99% S), 236 (99% S), 243 (81% S), 248 (85% S), 249 (81% S), 252 (94% S), 270 (96% S), 271 (78% S), 276 (81% S), 276 (74% S), 287 (60% S), 288 (84% S), 295 (77% S), 304 (93% S), 310 (98% S), 311 (92% S), 315 (96% S), 319 (70% S), 319 (78% S). In a polar crystal these are the transverse frequencies.", "Each element's frequency in cm⁻¹, if one of its atoms moved in every primitive cell, all in step, with the other atoms held, as a root mean square over sites and directions: Zr 158, Sn 97 and S 228. That leaves out the forces between an atom and its own copies, the nearest 3.8 Å away, so an atom that moved alone could be far faster. The root mean square of all the frequencies at Γ, with the three acoustic ones as zero, is 195 cm⁻¹."]}, "run_times": {"this_calculation": ["VASP, rVV10 forces in one displaced cell for Γ phonons, 40 runs (20 atoms): from 4.9 min (48 k-points) to 27 min (192 k-points) on 16 vCPUs, summing to 8.1 h."]}}